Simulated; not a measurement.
{"formula": "MgGeI4", "space_group": "C2/m", "property": "band gap", "method": {"name": "HSE06, without phonons or spin–orbit coupling, but for the values that name the coupling", "program": "dft", "known_error": "In our tests on 31 oxides and halides of Zn, Cd, Ga, In, Ge, Sn or Sb, HSE06's gap was nearly always narrower than the measured one, by 0.55 eV on average."}, "notes": ["The change that spin–orbit coupling makes to the gap is from HSE06 made self-consistent with it.", "Coordinates of k are in the reciprocal axes of the conventional cell."], "structure": {"cell": {"a": 15.551, "b": 4.188, "c": 7.291, "beta": 117.81}, "sites": [["Mg", "2a", 0, 0, 0], ["Ge", "2d", 0, 0.5, 0.5], ["I", "4i", 0.1247, 0, 0.7985], ["I", "4i", 0.3775, 0, 0.7173]], "relaxed_in": "r²SCAN+rVV10", "starting_structure": "a calculated one from the Alexandria database"}, "values": {"band_gap_eV": 2.95, "gap_type": "direct", "valence_top_at": "zone-boundary point k = (0, 0, 0.5)", "conduction_bottom_at": "zone-boundary point k = (0, 0, 0.5)", "least_direct_gap_eV": 2.95, "band_gap_with_spin_orbit_eV": 2.83, "least_direct_gap_with_spin_orbit_eV": 2.83}, "ground_state": {"method": "r²SCAN+rVV10", "program": "dft", "energy_above_hull_meV_per_atom": 3, "band_gap_eV": 2.52, "band_gap_with_spin_orbit_eV": 2.41, "magnetic_order": "none"}, "run_times": {"this_property": ["HSE06 single point with band energies, 2 runs (6 atoms): 12 s (16 k-points, bands at 2 k-points) and 15 s (48 k-points, bands at 6 k-points) on 16 vCPUs.", "HSE06+SOC single point with band energies (6 atoms, 16 k-points, bands at 2 k-points): 49 s on 16 vCPUs (AMD EPYC).", "Together these used 20 vCPU-minutes."]}}